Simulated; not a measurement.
{"material": "amorphous Ta₀.₆Sc₀.₄O₂.₁ on 4H-SiC", "family": "amorphous insulators on GaN and silicon carbide", "design": {"channel": "4H-SiC", "host": "Ta", "guest": "Sc", "share": 0.4, "nitrogen": 0}, "what": "one periodic stack of amorphous Ta₀.₆Sc₀.₄O₂.₁ and 4H-SiC(0001), with two interfaces", "formula": "Sc12Ta18C120H24O75Si120", "method": "Quenched from the melt with the learned potential PET-MAD, and partly relaxed in r²SCAN with the channel's inner planes held. The barriers use this stack's line-up, HSE06 edges for the channel, and dielectric-dependent PBE0 edges for the vibrating glass. The channel is two mirrored halves, whose backs are capped with hydrogen and face each other across a gap.", "check_against_measurements": {"summary": "Barriers for holes were compared with 18 photoemission values from three groups, mostly of simple oxides on GaN. A change of insulator within one group's values was 0.63 eV off, against 1.03 eV for predicting no change, but among the metal oxides alone it was hardly better than predicting no change. Barriers for electrons failed the same check (1.6 eV off, no better than no change), and oxynitrides, the interface's own dipole and the other properties are unchecked.", "properties": {"barrier for holes": {"bar": "missed, with an error in a change of 0.63 eV, where 0.5 was allowed and predicting no change gives 1.03", "least_change_taken_as_resolved": "0.65 eV"}}, "failed": {"barrier for electrons": "an error in a change of 1.63 eV, against a bar of 0.50 and 1.60 for predicting no change"}}, "known_limit": "Against 12 measured cases on GaN and SiC, ten of this method's conduction edges were within about 0.8 eV, as often high as low. MgO's was about 3 eV too low, and that of an oxide of Al and Ti 1.5 eV too high. So a change in the barrier for electrons between insulators was no better than predicting none.", "caveats": ["By our own rule, a cell is partly crystallised if its cations' strongest Bragg peak is over half a perfect crystal's. Glassy ones have 0.15 to 0.4 of it, and some lie between.", "The hybrid's gaps of these glasses can miss those of real films by about 2 eV either way. Silica's is 9.9 eV against a measured 8.9 (Afanas'ev and Stesmans, 2000), and MgO's barriers on GaN are 2.3 eV for holes and 0.1 for electrons, against a measured 1.2 and 2.8 (Supardan and colleagues, 2019)."], "quench_ps": 13.8, "partly_crystallised": false, "strongest_bragg_peak_of_the_cations": 0.304, "barriers_ev": {"electrons": 0.61, "holes": 2.138}, "r2scan_gap_at_one_k_point_ev": 2.09, "largest_force_left_ev_angstrom": 0.052, "structure_from_learned_potential": {"lattice_angstrom": [[9.228, 5.328, 0.0], [-9.228, 5.328, 0.0], [0.0, 0.0, 44.556]], "sites_fractional": [["Si", 0.996, 0.4946, 0.6164], ["Si", 0.1653, 0.8328, 0.6144], ["Si", 0.0025, 0.0012, 0.6149], ["Si", 0.1709, 0.3346, 0.6162], ["Si", 0.3325, 0.671, 0.616], ["Si", 0.3365, 0.1712, 0.6158], ["Si", 0.5005, 0.5032, 0.6147], ["Si", 0.6676, 0.8369, 0.615], ["Si", 0.5009, 0.0003, 0.6151], ["Si", 0.6656, 0.3361, 0.6151], ["Si", 0.8306, 0.6648, 0.6153], ["Si", 0.8301, 0.1663, 0.6141], ["C", 0.1627, 0.6637, 0.6015], ["C", 0.3341, 0.0015, 0.6014], ["C", 0.1684, 0.1678, 0.6013], ["C", 0.3333, 0.5034, 0.6016], ["C", 0.5005, 0.8347, 0.6009], ["C", 0.5008, 0.3368, 0.6005], ["C", 0.6669, 0.6697, 0.6012], ["C", 0.8349, 0.0014, 0.6011], ["C", 0.6645, 0.168, 0.6006], ["C", 0.8337, 0.5001, 0.6011], ["C", 0.9981, 0.8326, 0.6014], ["C", 0.0012, 0.3317, 0.6018], ["Si", 0.1656, 0.6656, 0.559], ["Si", 0.3338, 0.0006, 0.5588], ["Si", 0.1671, 0.1671, 0.5588], ["Si", 0.3331, 0.5006, 0.559], ["Si", 0.5, 0.8334, 0.5586], ["Si", 0.5, 0.3338, 0.5585], ["Si", 0.6665, 0.6671, 0.5587], ["Si", 0.8337, 0.0002, 0.5586], ["Si", 0.6658, 0.1668, 0.5585], ["Si", 0.8336, 0.5, 0.5588], ["Si", 0.9995, 0.833, 0.5587], ["Si", 0.0006, 0.3332, 0.559], ["C", 0.1667, 0.5, 0.5445], ["C", 0.3333, 0.8333, 0.5445], ["C", 0.1667, 1.0, 0.5445], ["C", 0.3333, 0.3333, 0.5445], ["C", 0.5, 0.6667, 0.5445], ["C", 0.5, 0.1667, 0.5445], ["C", 0.6667, 0.5, 0.5445], ["C", 0.8333, 0.8333, 0.5445], ["C", 0.6667, 1.0, 0.5445], ["C", 0.8333, 0.3333, 0.5445], ["C", 0.0, 0.6667, 0.5445], ["C", 0.0, 0.1667, 0.5445], ["Si", 0.1667, 0.5, 0.502], ["Si", 0.3333, 0.8333, 0.502], ["Si", 0.1667, 1.0, 0.502], ["Si", 0.3333, 0.3333, 0.502], ["Si", 0.5, 0.6667, 0.502], ["Si", 0.5, 0.1667, 0.502], ["Si", 0.6667, 0.5, 0.502], ["Si", 0.8333, 0.8333, 0.502], ["Si", 0.6667, 1.0, 0.502], ["Si", 0.8333, 0.3333, 0.502], ["Si", 0.0, 0.6667, 0.502], ["Si", 0.0, 0.1667, 0.502], ["C", 0.1667, 0.6667, 0.4879], ["C", 0.3333, 0.0, 0.4879], ["C", 0.1667, 0.1667, 0.4879], ["C", 0.3333, 0.5, 0.4879], ["C", 0.5, 0.8333, 0.4879], ["C", 0.5, 0.3333, 0.4879], ["C", 0.6667, 0.6667, 0.4879], ["C", 0.8333, 0.0, 0.4879], ["C", 0.6667, 0.1667, 0.4879], ["C", 0.8333, 0.5, 0.4879], ["C", 0.0, 0.8333, 0.4879], ["C", 0.0, 0.3333, 0.4879], ["Si", 0.1667, 0.6667, 0.4455], ["Si", 0.3333, 0.0, 0.4455], ["Si", 0.1667, 0.1667, 0.4455], ["Si", 0.3333, 0.5, 0.4455], ["Si", 0.5, 0.8333, 0.4455], ["Si", 0.5, 0.3333, 0.4455], ["Si", 0.6667, 0.6667, 0.4455], ["Si", 0.8333, 0.0, 0.4455], ["Si", 0.6667, 0.1667, 0.4455], ["Si", 0.8333, 0.5, 0.4455], ["Si", 0.0, 0.8333, 0.4455], ["Si", 0.0, 0.3333, 0.4455], ["C", 1.0, 0.5, 0.4315], ["C", 0.1667, 0.8333, 0.4315], ["C", 0.0, 0.0, 0.4315], ["C", 0.1667, 0.3333, 0.4315], ["C", 0.3333, 0.6667, 0.4315], ["C", 0.3333, 0.1667, 0.4315], ["C", 0.5, 0.5, 0.4315], ["C", 0.6667, 0.8333, 0.4315], ["C", 0.5, 1.0, 0.4315], ["C", 0.6667, 0.3333, 0.4315], ["C", 0.8333, 0.6667, 0.4315], ["C", 0.8333, 0.1667, 0.4315], ["Si", 1.0, 0.5, 0.389], ["Si", 0.1667, 0.8333, 0.389], ["Si", 0.0, 0.0, 0.389], ["Si", 0.1667, 0.3333, 0.389], ["Si", 0.3333, 0.6667, 0.389], ["Si", 0.3333, 0.1667, 0.389], ["Si", 0.5, 0.5, 0.389], ["Si", 0.6667, 0.8333, 0.389], ["Si", 0.5, 1.0, 0.389], ["Si", 0.6667, 0.3333, 0.389], ["Si", 0.8333, 0.6667, 0.389], ["Si", 0.8333, 0.1667, 0.389], ["C", 0.1667, 0.6667, 0.3749], ["C", 0.3333, 0.0, 0.3749], ["C", 0.1667, 0.1667, 0.3749], ["C", 0.3333, 0.5, 0.3749], ["C", 0.5, 0.8333, 0.3749], ["C", 0.5, 0.3333, 0.3749], ["C", 0.6667, 0.6667, 0.3749], ["C", 0.8333, 0.0, 0.3749], ["C", 0.6667, 0.1667, 0.3749], ["C", 0.8333, 0.5, 0.3749], ["C", 0.0, 0.8333, 0.3749], ["C", 0.0, 0.3333, 0.3749], ["H", 0.1667, 0.6667, 0.3508], ["H", 0.3333, 0.0, 0.3508], ["H", 0.1667, 0.1667, 0.3508], ["H", 0.3333, 0.5, 0.3508], ["H", 0.5, 0.8333, 0.3508], ["H", 0.5, 0.3333, 0.3508], ["H", 0.6667, 0.6667, 0.3508], ["H", 0.8333, 0.0, 0.3508], ["H", 0.6667, 0.1667, 0.3508], ["H", 0.8333, 0.5, 0.3508], ["H", 0.0, 0.8333, 0.3508], ["H", 0.0, 0.3333, 0.3508], ["Si", 0.9983, 0.5012, 0.9994], ["Si", 0.1663, 0.8327, 0.0009], ["Si", 0.0003, 0.005, 0.0032], ["Si", 0.1668, 0.3322, 0.0002], ["Si", 0.3326, 0.6638, 0.9986], ["Si", 0.3277, 0.1637, 0.0007], ["Si", 0.4963, 0.4994, 0.9991], ["Si", 0.6712, 0.8348, 0.9981], ["Si", 0.4994, 0.0042, 0.9996], ["Si", 0.6683, 0.3385, 0.998], ["Si", 0.835, 0.6711, 0.0008], ["Si", 0.8306, 0.1673, 0.0009], ["C", 0.1678, 0.667, 0.0136], ["C", 0.3325, 0.9998, 0.0145], ["C", 0.1672, 0.169, 0.0158], ["C", 0.3318, 0.4996, 0.0144], ["C", 0.5017, 0.835, 0.0114], ["C", 0.4978, 0.3325, 0.0126], ["C", 0.6652, 0.6669, 0.0132], ["C", 0.8305, 0.0004, 0.0147], ["C", 0.665, 0.1696, 0.0136], ["C", 0.833, 0.5032, 0.0143], ["C", 0.0014, 0.8362, 0.0146], ["C", 0.9996, 0.3336, 0.0135], ["Si", 0.167, 0.6665, 0.0562], ["Si", 0.3334, 0.0001, 0.0567], ["Si", 0.1673, 0.1677, 0.0573], ["Si", 0.3329, 0.4999, 0.0564], ["Si", 0.5005, 0.8335, 0.0555], ["Si", 0.4998, 0.3334, 0.0558], ["Si", 0.666, 0.6665, 0.0561], ["Si", 0.8321, 0.9997, 0.0569], ["Si", 0.6661, 0.1674, 0.0562], ["Si", 0.833, 0.5004, 0.0563], ["Si", 0.0004, 0.8334, 0.0569], ["Si", 0.0001, 0.3336, 0.0562], ["C", 0.1667, 0.5, 0.0705], ["C", 0.3333, 0.8333, 0.0705], ["C", 0.1667, 1.0, 0.0705], ["C", 0.3333, 0.3333, 0.0705], ["C", 0.5, 0.6667, 0.0705], ["C", 0.5, 0.1667, 0.0705], ["C", 0.6667, 0.5, 0.0705], ["C", 0.8333, 0.8333, 0.0705], ["C", 0.6667, 1.0, 0.0705], ["C", 0.8333, 0.3333, 0.0705], ["C", 0.0, 0.6667, 0.0705], ["C", 0.0, 0.1667, 0.0705], ["Si", 0.1667, 0.5, 0.113], ["Si", 0.3333, 0.8333, 0.113], ["Si", 0.1667, 1.0, 0.113], ["Si", 0.3333, 0.3333, 0.113], ["Si", 0.5, 0.6667, 0.113], ["Si", 0.5, 0.1667, 0.113], ["Si", 0.6667, 0.5, 0.113], ["Si", 0.8333, 0.8333, 0.113], ["Si", 0.6667, 1.0, 0.113], ["Si", 0.8333, 0.3333, 0.113], ["Si", 0.0, 0.6667, 0.113], ["Si", 0.0, 0.1667, 0.113], ["C", 0.1667, 0.6667, 0.1272], ["C", 0.3333, 0.0, 0.1272], ["C", 0.1667, 0.1667, 0.1272], ["C", 0.3333, 0.5, 0.1272], ["C", 0.5, 0.8333, 0.1272], ["C", 0.5, 0.3333, 0.1272], ["C", 0.6667, 0.6667, 0.1272], ["C", 0.8333, 0.0, 0.1272], ["C", 0.6667, 0.1667, 0.1272], ["C", 0.8333, 0.5, 0.1272], ["C", 0.0, 0.8333, 0.1272], ["C", 0.0, 0.3333, 0.1272], ["Si", 0.1667, 0.6667, 0.1695], ["Si", 0.3333, 0.0, 0.1695], ["Si", 0.1667, 0.1667, 0.1695], ["Si", 0.3333, 0.5, 0.1695], ["Si", 0.5, 0.8333, 0.1695], ["Si", 0.5, 0.3333, 0.1695], ["Si", 0.6667, 0.6667, 0.1695], ["Si", 0.8333, 0.0, 0.1695], ["Si", 0.6667, 0.1667, 0.1695], ["Si", 0.8333, 0.5, 0.1695], ["Si", 0.0, 0.8333, 0.1695], ["Si", 0.0, 0.3333, 0.1695], ["C", 1.0, 0.5, 0.1835], ["C", 0.1667, 0.8333, 0.1835], ["C", 0.0, 0.0, 0.1835], ["C", 0.1667, 0.3333, 0.1835], ["C", 0.3333, 0.6667, 0.1835], ["C", 0.3333, 0.1667, 0.1835], ["C", 0.5, 0.5, 0.1835], ["C", 0.6667, 0.8333, 0.1835], ["C", 0.5, 1.0, 0.1835], ["C", 0.6667, 0.3333, 0.1835], ["C", 0.8333, 0.6667, 0.1835], ["C", 0.8333, 0.1667, 0.1835], ["Si", 1.0, 0.5, 0.226], ["Si", 0.1667, 0.8333, 0.226], ["Si", 0.0, 0.0, 0.226], ["Si", 0.1667, 0.3333, 0.226], ["Si", 0.3333, 0.6667, 0.226], ["Si", 0.3333, 0.1667, 0.226], ["Si", 0.5, 0.5, 0.226], ["Si", 0.6667, 0.8333, 0.226], ["Si", 0.5, 1.0, 0.226], ["Si", 0.6667, 0.3333, 0.226], ["Si", 0.8333, 0.6667, 0.226], ["Si", 0.8333, 0.1667, 0.226], ["C", 0.1667, 0.6667, 0.2402], ["C", 0.3333, 0.0, 0.2402], ["C", 0.1667, 0.1667, 0.2402], ["C", 0.3333, 0.5, 0.2402], ["C", 0.5, 0.8333, 0.2402], ["C", 0.5, 0.3333, 0.2402], ["C", 0.6667, 0.6667, 0.2402], ["C", 0.8333, 0.0, 0.2402], ["C", 0.6667, 0.1667, 0.2402], ["C", 0.8333, 0.5, 0.2402], ["C", 0.0, 0.8333, 0.2402], ["C", 0.0, 0.3333, 0.2402], ["H", 0.1667, 0.6667, 0.2642], ["H", 0.3333, 0.0, 0.2642], ["H", 0.1667, 0.1667, 0.2642], ["H", 0.3333, 0.5, 0.2642], ["H", 0.5, 0.8333, 0.2642], ["H", 0.5, 0.3333, 0.2642], ["H", 0.6667, 0.6667, 0.2642], ["H", 0.8333, 0.0, 0.2642], ["H", 0.6667, 0.1667, 0.2642], ["H", 0.8333, 0.5, 0.2642], ["H", 0.0, 0.8333, 0.2642], ["H", 0.0, 0.3333, 0.2642], ["O", 0.3409, 0.0013, 0.6983], ["Ta", 0.2144, 0.0119, 0.7994], ["Ta", 0.8668, 0.3003, 0.8243], ["O", 0.6812, 0.3541, 0.962], ["Ta", 0.0655, 0.5493, 0.8875], ["O", 0.6751, 0.859, 0.6519], ["O", 0.0461, 0.8431, 0.8194], ["O", 0.935, 0.5322, 0.8136], ["O", 0.9927, 0.931, 0.7194], ["Ta", 0.8091, 0.8039, 0.9306], ["O", 0.3787, 0.6734, 0.7609], ["O", 0.6984, 0.8379, 0.9609], ["O", 0.72, 0.9117, 0.7199], ["O", 0.284, 0.3153, 0.9151], ["O", 0.4725, 0.5906, 0.903], ["Ta", 0.3209, 0.9684, 0.9377], ["O", 0.8904, 0.7228, 0.7698], ["Ta", 0.8761, 0.3249, 0.6851], ["O", 0.5837, 0.724, 0.8433], ["O", 0.3301, 0.5152, 0.707], ["O", 0.0105, 0.0011, 0.6519], ["Sc", 0.1893, 0.5527, 0.7323], ["O", 0.018, 0.3265, 0.798], ["Sc", 0.7885, 0.7689, 0.735], ["O", 0.9654, 0.3832, 0.8589], ["O", 0.191, 0.3377, 0.653], ["O", 0.0021, 0.0218, 0.967], ["O", 0.5049, 0.9625, 0.8499], ["O", 0.8787, 0.6657, 0.7117], ["Sc", 0.5231, 0.0503, 0.8079], ["O", 0.7222, 0.8288, 0.8943], ["Ta", 0.6332, 0.6243, 0.8735], ["O", 0.8143, 0.6514, 0.6517], ["O", 0.4858, 0.8546, 0.7031], ["O", 0.1778, 0.7048, 0.708], ["O", 0.1897, 0.5181, 0.9107], ["Sc", 0.3035, 0.9012, 0.8605], ["O", 0.3319, 0.6951, 0.652], ["O", 0.3075, 0.0879, 0.8476], ["O", 0.2807, 0.5515, 0.8143], ["O", 0.0018, 0.1824, 0.9146], ["Ta", 0.845, 0.2044, 0.9233], ["Sc", 0.5007, 0.1831, 0.6809], ["O", 0.2645, 0.0782, 0.9105], ["Ta", 0.1373, 0.1344, 0.9351], ["O", 0.6599, 0.5553, 0.8031], ["Sc", 0.1751, 0.6601, 0.8065], ["Ta", 0.3424, 0.5066, 0.934], ["O", 0.3869, 0.4016, 0.7975], ["O", 0.3495, 0.1873, 0.652], ["O", 0.7008, 0.0709, 0.9003], ["O", 0.4802, 0.5015, 0.9626], ["Ta", 0.7172, 0.5406, 0.687], ["O", 0.168, 0.6801, 0.8557], ["Ta", 0.5429, 0.8382, 0.7461], ["Sc", 0.4988, 0.6244, 0.7999], ["O", 0.9896, 0.5028, 0.9637], ["Ta", 0.3538, 0.3942, 0.6825], ["O", 0.9946, 0.9356, 0.9175], ["Sc", 0.059, 0.7585, 0.7392], ["Sc", 0.5329, 0.3498, 0.8154], ["O", 0.1824, 0.942, 0.7618], ["Ta", 0.3067, 0.8322, 0.6793], ["O", 0.8471, 0.6913, 0.9637], ["O", 0.1438, 0.1461, 0.7986], ["O", 0.7864, 0.1037, 0.8325], ["O", 0.9775, 0.4644, 0.6531], ["O", 0.0097, 0.6579, 0.9083], ["O", 0.8031, 0.6616, 0.8525], ["O", 0.6786, 0.2754, 0.8166], ["O", 0.5032, 0.9961, 0.6528], ["O", 0.2976, 0.1367, 0.9638], ["Ta", 0.0434, 0.0726, 0.6917], ["O", 0.199, 0.2969, 0.8528], ["O", 0.1763, 0.3206, 0.9631], ["O", 0.8091, 0.1604, 0.6506], ["O", 0.339, 0.8756, 0.9054], ["O", 0.5677, 0.9891, 0.7693], ["O", 0.219, 0.2198, 0.7049], ["O", 0.5186, 0.4178, 0.8601], ["O", 0.1732, 0.8348, 0.6509], ["Ta", 0.1961, 0.3363, 0.8133], ["O", 0.6733, 0.1499, 0.6977], ["O", 0.9019, 0.1249, 0.6947], ["O", 0.8169, 0.1594, 0.9641], ["O", 0.3055, 0.8806, 0.8108], ["O", 0.6344, 0.6353, 0.7067], ["O", 0.333, 0.6449, 0.9621], ["O", 0.5002, 0.5071, 0.6515], ["O", 0.6649, 0.3404, 0.6517], ["O", 0.484, 0.0133, 0.9623], ["O", 0.5103, 0.3636, 0.6982], ["Sc", 0.6674, 0.9441, 0.8634], ["O", 0.0194, 0.3874, 0.7132], ["O", 0.8705, 0.3812, 0.9096], ["Ta", 0.8706, 0.6652, 0.811], ["Ta", 0.6808, 0.9858, 0.6831], ["O", 0.734, 0.6152, 0.9122], ["O", 0.7829, 0.412, 0.703], ["O", 0.4205, 0.1558, 0.7933], ["Sc", 0.8438, 0.5194, 0.9385], ["Sc", 0.3272, 0.243, 0.8753], ["O", 0.1746, 0.8377, 0.9633], ["O", 0.6483, 0.7702, 0.7694], ["O", 0.1069, 0.6299, 0.764]]}, "structure_after_r2scan": {"lattice_angstrom": [[9.228, 5.328, 0.0], [-9.228, 5.328, 0.0], [0.0, 0.0, 44.556]], "sites_fractional": [["Si", 0.9969, 0.4941, 0.6161], ["Si", 0.1662, 0.832, 0.6146], ["Si", 0.0032, 0.0001, 0.6146], ["Si", 0.1711, 0.3333, 0.6159], ["Si", 0.3335, 0.6698, 0.6157], ["Si", 0.3368, 0.1703, 0.6157], ["Si", 0.5014, 0.5024, 0.6143], ["Si", 0.6683, 0.836, 0.6147], ["Si", 0.5013, 0.9994, 0.6148], ["Si", 0.6665, 0.3352, 0.6149], ["Si", 0.8315, 0.664, 0.6152], ["Si", 0.8312, 0.1655, 0.614], ["C", 0.1636, 0.6632, 0.6016], ["C", 0.3343, 0.0007, 0.6016], ["C", 0.1688, 0.1669, 0.6012], ["C", 0.3338, 0.5024, 0.6015], ["C", 0.5012, 0.8339, 0.6008], ["C", 0.5013, 0.3358, 0.6005], ["C", 0.6678, 0.6691, 0.6012], ["C", 0.8358, 0.0008, 0.601], ["C", 0.6655, 0.1672, 0.6007], ["C", 0.8344, 0.4996, 0.6011], ["C", 0.9991, 0.8315, 0.6015], ["C", 0.0018, 0.3312, 0.6018], ["Si", 0.1656, 0.6654, 0.559], ["Si", 0.3338, 0.0004, 0.5589], ["Si", 0.1672, 0.1669, 0.5588], ["Si", 0.3331, 0.5004, 0.5589], ["Si", 0.5001, 0.8333, 0.5586], ["Si", 0.5001, 0.3336, 0.5585], ["Si", 0.6667, 0.6671, 0.5586], ["Si", 0.8339, 0.0001, 0.5585], ["Si", 0.6659, 0.1666, 0.5585], ["Si", 0.8337, 0.4999, 0.5588], ["Si", 0.9997, 0.8326, 0.5587], ["Si", 0.0007, 0.333, 0.5589], ["C", 0.1667, 0.5, 0.5445], ["C", 0.3333, 0.8333, 0.5445], ["C", 0.1667, 1.0, 0.5445], ["C", 0.3333, 0.3333, 0.5445], ["C", 0.5, 0.6667, 0.5445], ["C", 0.5, 0.1667, 0.5445], ["C", 0.6667, 0.5, 0.5445], ["C", 0.8333, 0.8333, 0.5445], ["C", 0.6667, 1.0, 0.5445], ["C", 0.8333, 0.3333, 0.5445], ["C", 0.0, 0.6667, 0.5445], ["C", 0.0, 0.1667, 0.5445], ["Si", 0.1667, 0.5, 0.502], ["Si", 0.3333, 0.8333, 0.502], ["Si", 0.1667, 1.0, 0.502], ["Si", 0.3333, 0.3333, 0.502], ["Si", 0.5, 0.6667, 0.502], ["Si", 0.5, 0.1667, 0.502], ["Si", 0.6667, 0.5, 0.502], ["Si", 0.8333, 0.8333, 0.502], ["Si", 0.6667, 1.0, 0.502], ["Si", 0.8333, 0.3333, 0.502], ["Si", 0.0, 0.6667, 0.502], ["Si", 0.0, 0.1667, 0.502], ["C", 0.1667, 0.6667, 0.4879], ["C", 0.3333, 0.0, 0.4879], ["C", 0.1667, 0.1667, 0.4879], ["C", 0.3333, 0.5, 0.4879], ["C", 0.5, 0.8333, 0.4879], ["C", 0.5, 0.3333, 0.4879], ["C", 0.6667, 0.6667, 0.4879], ["C", 0.8333, 0.0, 0.4879], ["C", 0.6667, 0.1667, 0.4879], ["C", 0.8333, 0.5, 0.4879], ["C", 0.0, 0.8333, 0.4879], ["C", 0.0, 0.3333, 0.4879], ["Si", 0.1667, 0.6667, 0.4455], ["Si", 0.3333, 0.0, 0.4455], ["Si", 0.1667, 0.1667, 0.4455], ["Si", 0.3333, 0.5, 0.4455], ["Si", 0.5, 0.8333, 0.4455], ["Si", 0.5, 0.3333, 0.4455], ["Si", 0.6667, 0.6667, 0.4455], ["Si", 0.8333, 0.0, 0.4455], ["Si", 0.6667, 0.1667, 0.4455], ["Si", 0.8333, 0.5, 0.4455], ["Si", 0.0, 0.8333, 0.4455], ["Si", 0.0, 0.3333, 0.4455], ["C", 1.0, 0.5, 0.4315], ["C", 0.1667, 0.8333, 0.4315], ["C", 0.0, 0.0, 0.4315], ["C", 0.1667, 0.3333, 0.4315], ["C", 0.3333, 0.6667, 0.4315], ["C", 0.3333, 0.1667, 0.4315], ["C", 0.5, 0.5, 0.4315], ["C", 0.6667, 0.8333, 0.4315], ["C", 0.5, 1.0, 0.4315], ["C", 0.6667, 0.3333, 0.4315], ["C", 0.8333, 0.6667, 0.4315], ["C", 0.8333, 0.1667, 0.4315], ["Si", 1.0, 0.5, 0.389], ["Si", 0.1667, 0.8333, 0.389], ["Si", 0.0, 0.0, 0.389], ["Si", 0.1667, 0.3333, 0.389], ["Si", 0.3333, 0.6667, 0.389], ["Si", 0.3333, 0.1667, 0.389], ["Si", 0.5, 0.5, 0.389], ["Si", 0.6667, 0.8333, 0.389], ["Si", 0.5, 1.0, 0.389], ["Si", 0.6667, 0.3333, 0.389], ["Si", 0.8333, 0.6667, 0.389], ["Si", 0.8333, 0.1667, 0.389], ["C", 0.1667, 0.6667, 0.3749], ["C", 0.3333, 0.0, 0.3749], ["C", 0.1667, 0.1667, 0.3749], ["C", 0.3333, 0.5, 0.3749], ["C", 0.5, 0.8333, 0.3749], ["C", 0.5, 0.3333, 0.3749], ["C", 0.6667, 0.6667, 0.3749], ["C", 0.8333, 0.0, 0.3749], ["C", 0.6667, 0.1667, 0.3749], ["C", 0.8333, 0.5, 0.3749], ["C", 0.0, 0.8333, 0.3749], ["C", 0.0, 0.3333, 0.3749], ["H", 0.1667, 0.6667, 0.3508], ["H", 0.3333, 0.0, 0.3508], ["H", 0.1667, 0.1667, 0.3508], ["H", 0.3333, 0.5, 0.3508], ["H", 0.5, 0.8333, 0.3508], ["H", 0.5, 0.3333, 0.3508], ["H", 0.6667, 0.6667, 0.3508], ["H", 0.8333, 0.0, 0.3508], ["H", 0.6667, 0.1667, 0.3508], ["H", 0.8333, 0.5, 0.3508], ["H", 0.0, 0.8333, 0.3508], ["H", 0.0, 0.3333, 0.3508], ["Si", 0.998, 0.4993, 0.9994], ["Si", 0.1659, 0.8308, 0.001], ["Si", 0.9999, 0.0039, 0.0032], ["Si", 0.1665, 0.3306, 0.0002], ["Si", 0.3322, 0.6618, 0.9985], ["Si", 0.327, 0.1618, 0.0007], ["Si", 0.4962, 0.4976, 0.9991], ["Si", 0.6706, 0.833, 0.9982], ["Si", 0.4991, 0.0024, 0.9996], ["Si", 0.6674, 0.3362, 0.998], ["Si", 0.8346, 0.6692, 0.0008], ["Si", 0.83, 0.1653, 0.001], ["C", 0.1674, 0.6651, 0.0135], ["C", 0.3322, 0.9982, 0.0146], ["C", 0.167, 0.1676, 0.0158], ["C", 0.3317, 0.4982, 0.0143], ["C", 0.5012, 0.8334, 0.0113], ["C", 0.4973, 0.3308, 0.0125], ["C", 0.665, 0.6653, 0.0132], ["C", 0.8301, 0.9989, 0.0148], ["C", 0.6647, 0.1679, 0.0136], ["C", 0.8326, 0.5016, 0.0142], ["C", 0.0011, 0.835, 0.0144], ["C", 0.9993, 0.3319, 0.0134], ["Si", 0.1669, 0.6661, 0.0561], ["Si", 0.3333, 0.9997, 0.0567], ["Si", 0.1672, 0.1675, 0.0573], ["Si", 0.3328, 0.4995, 0.0564], ["Si", 0.5005, 0.8332, 0.0555], ["Si", 0.4996, 0.3329, 0.0558], ["Si", 0.666, 0.6662, 0.0561], ["Si", 0.8319, 0.9994, 0.0568], ["Si", 0.666, 0.1671, 0.0562], ["Si", 0.8329, 0.5001, 0.0563], ["Si", 0.0004, 0.8332, 0.0569], ["Si", 0.0001, 0.3332, 0.0562], ["C", 0.1667, 0.5, 0.0705], ["C", 0.3333, 0.8333, 0.0705], ["C", 0.1667, 1.0, 0.0705], ["C", 0.3333, 0.3333, 0.0705], ["C", 0.5, 0.6667, 0.0705], ["C", 0.5, 0.1667, 0.0705], ["C", 0.6667, 0.5, 0.0705], ["C", 0.8333, 0.8333, 0.0705], ["C", 0.6667, 1.0, 0.0705], ["C", 0.8333, 0.3333, 0.0705], ["C", 0.0, 0.6667, 0.0705], ["C", 0.0, 0.1667, 0.0705], ["Si", 0.1667, 0.5, 0.113], ["Si", 0.3333, 0.8333, 0.113], ["Si", 0.1667, 1.0, 0.113], ["Si", 0.3333, 0.3333, 0.113], ["Si", 0.5, 0.6667, 0.113], ["Si", 0.5, 0.1667, 0.113], ["Si", 0.6667, 0.5, 0.113], ["Si", 0.8333, 0.8333, 0.113], ["Si", 0.6667, 1.0, 0.113], ["Si", 0.8333, 0.3333, 0.113], ["Si", 0.0, 0.6667, 0.113], ["Si", 0.0, 0.1667, 0.113], ["C", 0.1667, 0.6667, 0.1272], ["C", 0.3333, 0.0, 0.1272], ["C", 0.1667, 0.1667, 0.1272], ["C", 0.3333, 0.5, 0.1272], ["C", 0.5, 0.8333, 0.1272], ["C", 0.5, 0.3333, 0.1272], ["C", 0.6667, 0.6667, 0.1272], ["C", 0.8333, 0.0, 0.1272], ["C", 0.6667, 0.1667, 0.1272], ["C", 0.8333, 0.5, 0.1272], ["C", 0.0, 0.8333, 0.1272], ["C", 0.0, 0.3333, 0.1272], ["Si", 0.1667, 0.6667, 0.1695], ["Si", 0.3333, 0.0, 0.1695], ["Si", 0.1667, 0.1667, 0.1695], ["Si", 0.3333, 0.5, 0.1695], ["Si", 0.5, 0.8333, 0.1695], ["Si", 0.5, 0.3333, 0.1695], ["Si", 0.6667, 0.6667, 0.1695], ["Si", 0.8333, 0.0, 0.1695], ["Si", 0.6667, 0.1667, 0.1695], ["Si", 0.8333, 0.5, 0.1695], ["Si", 0.0, 0.8333, 0.1695], ["Si", 0.0, 0.3333, 0.1695], ["C", 1.0, 0.5, 0.1835], ["C", 0.1667, 0.8333, 0.1835], ["C", 0.0, 0.0, 0.1835], ["C", 0.1667, 0.3333, 0.1835], ["C", 0.3333, 0.6667, 0.1835], ["C", 0.3333, 0.1667, 0.1835], ["C", 0.5, 0.5, 0.1835], ["C", 0.6667, 0.8333, 0.1835], ["C", 0.5, 1.0, 0.1835], ["C", 0.6667, 0.3333, 0.1835], ["C", 0.8333, 0.6667, 0.1835], ["C", 0.8333, 0.1667, 0.1835], ["Si", 1.0, 0.5, 0.226], ["Si", 0.1667, 0.8333, 0.226], ["Si", 0.0, 0.0, 0.226], ["Si", 0.1667, 0.3333, 0.226], ["Si", 0.3333, 0.6667, 0.226], ["Si", 0.3333, 0.1667, 0.226], ["Si", 0.5, 0.5, 0.226], ["Si", 0.6667, 0.8333, 0.226], ["Si", 0.5, 1.0, 0.226], ["Si", 0.6667, 0.3333, 0.226], ["Si", 0.8333, 0.6667, 0.226], ["Si", 0.8333, 0.1667, 0.226], ["C", 0.1667, 0.6667, 0.2402], ["C", 0.3333, 0.0, 0.2402], ["C", 0.1667, 0.1667, 0.2402], ["C", 0.3333, 0.5, 0.2402], ["C", 0.5, 0.8333, 0.2402], ["C", 0.5, 0.3333, 0.2402], ["C", 0.6667, 0.6667, 0.2402], ["C", 0.8333, 0.0, 0.2402], ["C", 0.6667, 0.1667, 0.2402], ["C", 0.8333, 0.5, 0.2402], ["C", 0.0, 0.8333, 0.2402], ["C", 0.0, 0.3333, 0.2402], ["H", 0.1667, 0.6667, 0.2642], ["H", 0.3333, 0.0, 0.2642], ["H", 0.1667, 0.1667, 0.2642], ["H", 0.3333, 0.5, 0.2642], ["H", 0.5, 0.8333, 0.2642], ["H", 0.5, 0.3333, 0.2642], ["H", 0.6667, 0.6667, 0.2642], ["H", 0.8333, 0.0, 0.2642], ["H", 0.6667, 0.1667, 0.2642], ["H", 0.8333, 0.5, 0.2642], ["H", 0.0, 0.8333, 0.2642], ["H", 0.0, 0.3333, 0.2642], ["O", 0.3435, 0.9981, 0.6984], ["Ta", 0.2147, 0.0032, 0.7998], ["Ta", 0.8666, 0.2919, 0.8238], ["O", 0.6789, 0.35, 0.9619], ["Ta", 0.0625, 0.5399, 0.8878], ["O", 0.6764, 0.8574, 0.6518], ["O", 0.0459, 0.8353, 0.8199], ["O", 0.9355, 0.5241, 0.8129], ["O", 0.9983, 0.9272, 0.7187], ["Ta", 0.807, 0.7976, 0.9309], ["O", 0.3852, 0.6624, 0.7596], ["O", 0.6975, 0.8337, 0.961], ["O", 0.7263, 0.9097, 0.7204], ["O", 0.2828, 0.31, 0.9151], ["O", 0.4715, 0.5832, 0.9031], ["Ta", 0.32, 0.9635, 0.9381], ["O", 0.8957, 0.7168, 0.7698], ["Ta", 0.8786, 0.3236, 0.6845], ["O", 0.5834, 0.7151, 0.843], ["O", 0.3336, 0.5124, 0.7056], ["O", 0.012, 0.9977, 0.6515], ["Sc", 0.194, 0.5454, 0.7319], ["O", 0.0181, 0.3175, 0.7977], ["Sc", 0.7961, 0.7669, 0.735], ["O", 0.961, 0.3738, 0.8587], ["O", 0.1907, 0.3346, 0.6528], ["O", 0.0018, 0.0226, 0.9671], ["O", 0.5031, 0.9537, 0.8504], ["O", 0.8841, 0.6609, 0.7117], ["Sc", 0.5245, 0.0407, 0.8084], ["O", 0.7225, 0.8215, 0.894], ["Ta", 0.6332, 0.6171, 0.8735], ["O", 0.8167, 0.6504, 0.6517], ["O", 0.4921, 0.8529, 0.7029], ["O", 0.1857, 0.7009, 0.7081], ["O", 0.1883, 0.5114, 0.911], ["Sc", 0.3, 0.8912, 0.8609], ["O", 0.3347, 0.6926, 0.6518], ["O", 0.3038, 0.0784, 0.8483], ["O", 0.2829, 0.5445, 0.8132], ["O", 0.9994, 0.1768, 0.9144], ["Ta", 0.8416, 0.197, 0.9234], ["Sc", 0.5034, 0.1802, 0.6808], ["O", 0.2625, 0.0722, 0.9106], ["Ta", 0.1355, 0.129, 0.935], ["O", 0.6611, 0.5475, 0.8025], ["Sc", 0.1747, 0.651, 0.8068], ["Ta", 0.3417, 0.501, 0.9344], ["O", 0.3885, 0.393, 0.7973], ["O", 0.35, 0.1865, 0.6522], ["O", 0.6974, 0.0627, 0.9005], ["O", 0.4818, 0.4981, 0.9625], ["Ta", 0.7205, 0.5386, 0.6866], ["O", 0.1671, 0.6694, 0.8558], ["Ta", 0.5477, 0.8317, 0.7456], ["Sc", 0.5019, 0.617, 0.7989], ["O", 0.989, 0.4996, 0.9636], ["Ta", 0.3548, 0.3889, 0.6815], ["O", 0.993, 0.9299, 0.9177], ["Sc", 0.0646, 0.7516, 0.7387], ["Sc", 0.5344, 0.3424, 0.8155], ["O", 0.1846, 0.9347, 0.7622], ["Ta", 0.3115, 0.8302, 0.6788], ["O", 0.8464, 0.6863, 0.9636], ["O", 0.1438, 0.1374, 0.7986], ["O", 0.7833, 0.0943, 0.8322], ["O", 0.9787, 0.4637, 0.653], ["O", 0.0093, 0.6516, 0.9081], ["O", 0.8019, 0.6518, 0.8524], ["O", 0.6788, 0.2672, 0.8161], ["O", 0.5029, 0.995, 0.6526], ["O", 0.2953, 0.132, 0.9638], ["Ta", 0.0494, 0.0692, 0.6911], ["O", 0.2008, 0.2919, 0.8523], ["O", 0.1778, 0.3196, 0.963], ["O", 0.8129, 0.1599, 0.6507], ["O", 0.3375, 0.8701, 0.9059], ["O", 0.5652, 0.9781, 0.7695], ["O", 0.2229, 0.2173, 0.7051], ["O", 0.5194, 0.4099, 0.8602], ["O", 0.1754, 0.8326, 0.6513], ["Ta", 0.1978, 0.3288, 0.8127], ["O", 0.6768, 0.147, 0.6973], ["O", 0.9065, 0.1194, 0.6945], ["O", 0.8157, 0.1552, 0.9642], ["O", 0.3052, 0.8724, 0.8114], ["O", 0.6409, 0.6347, 0.7071], ["O", 0.3331, 0.6417, 0.962], ["O", 0.5019, 0.5058, 0.6512], ["O", 0.6663, 0.3377, 0.6517], ["O", 0.4841, 0.0108, 0.9623], ["O", 0.5144, 0.3629, 0.6977], ["Sc", 0.6662, 0.9362, 0.8635], ["O", 0.021, 0.3828, 0.7129], ["O", 0.8682, 0.3744, 0.9095], ["Ta", 0.8713, 0.6575, 0.8107], ["Ta", 0.6874, 0.984, 0.6832], ["O", 0.7328, 0.6084, 0.9122], ["O", 0.7843, 0.4084, 0.7029], ["O", 0.42, 0.1463, 0.7945], ["Sc", 0.8422, 0.5135, 0.9386], ["Sc", 0.327, 0.2369, 0.8754], ["O", 0.1731, 0.8331, 0.9633], ["O", 0.6543, 0.7659, 0.7695], ["O", 0.1134, 0.6246, 0.7639]]}, "definitions": "The barrier for holes is the channel's valence edge less the insulator's, and that for electrons is the insulator's conduction edge less the channel's. By our own rule, the glass's valence edge passes over one filled level for every 20 anions, which in oxides usually puts it 0.2 to 0.7 eV under the highest, and with nitrogen can put it further. Its conduction edge passes over up to as many empty levels that are spread over fewer than ten atoms.", "run_times": ["r²SCAN and HSE06 on the channel's crystal (8 atoms): 8 s on 16 vCPUs (Intel Xeon).", "melt, quench and vibrations of the glass with PET-MAD, 6 runs (99 atoms): 2,067 to 2,148 s each on 4 vCPUs (AMD EPYC).", "r²SCAN relaxation of the glass in the DFT code, 6 runs (99 atoms): 135 to 538 s each on 16 vCPUs (AMD EPYC, Intel Xeon).", "levels of the glass in the DFT code, once with HSE06 and twice with dielectric-dependent PBE0, 6 runs (99 atoms): 218 to 419 s each on 16 vCPUs (AMD EPYC).", "melt and quench of the insulator on the channel with PET-MAD, 10 runs (273 atoms): 641 to 1,778 s each on 16 vCPUs (AMD EPYC, Intel Xeon).", "r²SCAN relaxation of the stack in the DFT code, 10 runs (369 atoms): 207 to 399 s each on 16 vCPUs (AMD EPYC, Intel Xeon)."]}